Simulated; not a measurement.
{"material": "KNbO₃/K₀.₅Ag₀.₅NbO₃ on K₀.₅Ag₀.₅NbO₃(001)", "family": "junctions of perovskite oxides", "design": {"substrate": "K0.5Ag0.5NbO3", "face": "001", "first": "KNbO3", "second": "K0.5Ag0.5NbO3"}, "junction": "KNbO₃/K₀.₅Ag₀.₅NbO₃ on K₀.₅Ag₀.₅NbO₃(001)", "structure": "perovskite", "substrate": "K₀.₅Ag₀.₅NbO₃", "face": "(001)", "method": {"program": "dft", "version": "0.2.0 for most permittivities and relaxations of superlattices", "settings": "PAW at 520 eV. Each layer is relaxed in r²SCAN as a strained bulk crystal. Its band edges are those of a dielectric-dependent hybrid, which is PBE0 with its share of exact exchange set once to the inverse of the layer's electronic permittivity in r²SCAN. r²SCAN adds the shifts from a finer k-mesh and from spin–orbit coupling. The potentials at the atoms of an r²SCAN superlattice line up the two layers, whose middles are held while the interfaces relax, and the barriers are the mean of its two interfaces'."}, "check_against_measurements": {"summary": "The barrier for holes was compared with five measured junctions (Schafranek et al., 2011; Treske et al., 2015; Baniecki et al., 2017; Kim et al., 2019; Hoffmann et al., 2026), which are too few for a verdict. Two of the five are photoemission values that their authors think 0.3 and 0.4 eV too small, and two more junctions were left out since laboratories disagree. Its mean error was 0.58 eV in a value, more than the measured values' mean size of 0.34 eV, and 0.43 eV in a change between two junctions, which beats predicting no change (0.73 eV) only through one of the five. Two barriers calculated as 1.1 eV were measured as 0.16 and 0.30 eV, and one calculated as −0.54 eV as 0.15 eV. HSE06, which hadn't been chosen beforehand, did better on the same five, with 0.37 eV in a value and 0.16 eV in a change. The barrier for electrons did worse than predicting no change, with a mean error of 1.2 eV on six junctions, whose values were derived from valence offsets and gaps, or from tunnelling fits that their authors call underestimates (Kim et al., 2017 and 2019; Cho et al., 2021). Alloys and the gaps are unchecked.", "properties": {"barrier for holes": {"bar": "missed, with too few cases, an error in a change of 0.43 eV, against a bar of 0.35 and 0.73 for predicting no change, and an error in a value of 0.58 eV, against a bar of 0.17", "least_change_taken_as_resolved": "0.75 eV"}}, "failed": {"barrier for electrons": "an error in a change of 0.83 eV, against a bar of 0.13 and 0.27 for predicting no change"}}, "warnings": "An alloy is one small ordered cell, the interfaces are undoped, and the atoms don't vibrate. Whether a layer could be grown, or would relax its strain, separate or take another structure, is untested. Each bulk layer keeps a centre of inversion, so a ferroelectric is calculated unpolarised. The superlattice's free planes can polarise. In five junctions with a titanate, barring their moves in the plane changed the r²SCAN line-up by up to 0.05 eV. Relaxed in the DFT code's r²SCAN, eleven alloys' lattice constants lay from 0.1% below to 0.8% above the interpolated ones, so an alloy's strains can be out by that much. Two B cations in equal amounts are in rock-salt order, whose gap may be far from a random alloy's. The layers share an AO plane at one interface and a BO₂ plane at the other, and the barriers are the mean of the two. Those planes leave no charge even where the cations' valences differ, so any electron gas is left out.", "definitions": "The barrier for electrons is the second layer's conduction edge less the first's, and that for holes is the first's valence edge less the second's. Of the four methods, the last is the result, and the only one that the check against measurements speaks of. The substrate only sets the lattice in the plane. Strain is positive under tension, against a lattice that in an alloy is interpolated linearly between calculated ones.", "barriers_from_the_first_layer_into_the_second_eV": {"r²SCAN": {"electrons": 0.078, "holes": -0.184}, "HSE06": {"electrons": 0.084, "holes": -0.183}, "dielectric-dependent hybrid": {"electrons": 0.048, "holes": -0.266}, "that hybrid with spin–orbit coupling": {"electrons": 0.075, "holes": -0.275}}, "calculated_alignment": "between straddling and staggered, as one barrier is under 0.1 eV", "layers": [{"material": "KNbO₃", "is_an_ordered_model_of_an_alloy": false, "strains_along_the_cell_vectors_in_the_plane_percent": [-0.87, -0.87], "principal_strains_in_the_plane_percent": [-0.87, -0.87], "strain_along_the_growth_percent": 0.33, "mean_bonds_A": {"Nb–O": 1.989}, "mean_B_O_B_angles_degrees": {"in the plane": 179.9, "across the plane": 179.9}, "electronic_permittivity_r2scan": 5.69, "share_of_exact_exchange": 0.176, "orbitals_of_the_edges_r2scan": {"valence": {"O 2p": 1.0}, "conduction": {"Nb 4d": 1.0}}, "gap_eV": {"r²SCAN": 1.97, "HSE06": 2.855, "dielectric-dependent hybrid": 2.976, "that hybrid with spin–orbit coupling": 2.931}, "structure_before_relaxing_A": {"symbols": ["O", "O", "O", "O", "O", "O", "O", "O", "O", "O", "O", "O", "Nb", "Nb", "Nb", "Nb", "K", "K", "K", "K"], "cell": [[5.603, 0.0, 0.0], [0.0, 5.603, 0.0], [0.0, 0.0, 8.033862]], "positions": [[1.260675, 1.540825, -0.200875], [4.062175, 1.260675, 0.200875], [1.540825, 4.342325, -0.200875], [4.342325, 4.062175, 0.200875], [0.28011, 0.0, 2.008466], [2.52139, 2.8015, 2.008466], [1.260675, 1.540825, 4.217806], [4.062175, 1.260675, 3.816056], [1.540825, 4.342325, 4.217806], [4.342325, 4.062175, 3.816056], [-0.28011, 0.0, 6.025397], [3.08161, 2.8015, 6.025397], [0.0, 0.0, 0.0], [2.8015, 2.8015, 0.0], [0.0, 0.0, 4.016931], [2.8015, 2.8015, 4.016931], [2.8015, 0.0, 2.008466], [0.0, 2.8015, 2.008466], [2.8015, 0.0, 6.025397], [0.0, 2.8015, 6.025397]]}, "structure_after_relaxing_A": {"symbols": ["O", "O", "O", "O", "O", "O", "O", "O", "O", "O", "O", "O", "Nb", "Nb", "Nb", "Nb", "K", "K", "K", "K"], "cell": [[5.603, 0.0, 0.0], [0.0, 5.603, 0.0], [0.0, 0.0, 8.018561]], "positions": [[1.400107, 1.401384, 8.017717], [4.201607, 1.400116, 0.000844], [1.401393, 4.202884, 8.017717], [4.202893, 4.201616, 0.000844], [0.001002, 0.000122, 2.00464], [2.800498, 2.801622, 2.00464], [1.400107, 1.401384, 4.010124], [4.201607, 1.400116, 4.008437], [1.401393, 4.202884, 4.010124], [4.202893, 4.201616, 4.008437], [5.601998, -0.000122, 6.013921], [2.802502, 2.801378, 6.013921], [0.0, 0.0, 0.0], [2.8015, 2.8015, 0.0], [0.0, -0.0, 4.00928], [2.8015, 2.8015, 4.00928], [2.801461, -1.3e-05, 2.00464], [3.9e-05, 2.801487, 2.00464], [2.801539, 1.3e-05, 6.013921], [-3.9e-05, 2.801513, 6.013921]]}}, {"material": "K₀.₅Ag₀.₅NbO₃", "is_an_ordered_model_of_an_alloy": true, "strains_along_the_cell_vectors_in_the_plane_percent": [0.0, 0.0], "principal_strains_in_the_plane_percent": [0.0, 0.0], "strain_along_the_growth_percent": 0.51, "mean_bonds_A": {"Nb–O": 1.986}, "mean_B_O_B_angles_degrees": {"in the plane": 175.0, "across the plane": 174.5}, "electronic_permittivity_r2scan": 6.21, "share_of_exact_exchange": 0.161, "orbitals_of_the_edges_r2scan": {"valence": {"O 2p": 0.817, "Ag 4d": 0.181}, "conduction": {"Nb 4d": 1.0}}, "gap_eV": {"r²SCAN": 1.863, "HSE06": 2.756, "dielectric-dependent hybrid": 2.758, "that hybrid with spin–orbit coupling": 2.731}, "structure_before_relaxing_A": {"symbols": ["O", "O", "O", "O", "O", "O", "O", "O", "O", "O", "O", "O", "Nb", "Nb", "Nb", "Nb", "K", "Ag", "K", "Ag"], "cell": [[5.603, 0.0, 0.0], [0.0, 5.603, 0.0], [0.0, 0.0, 7.924]], "positions": [[1.260675, 1.540825, -0.198096], [4.062175, 1.260675, 0.198096], [1.540825, 4.342325, -0.198096], [4.342325, 4.062175, 0.198096], [0.280156, 0.0, 1.981], [2.521344, 2.8015, 1.981], [1.260675, 1.540825, 4.160096], [4.062175, 1.260675, 3.763904], [1.540825, 4.342325, 4.160096], [4.342325, 4.062175, 3.763904], [-0.280156, 0.0, 5.943], [3.081656, 2.8015, 5.943], [0.0, 0.0, 0.0], [2.8015, 2.8015, 0.0], [0.0, 0.0, 3.962], [2.8015, 2.8015, 3.962], [2.8015, 0.0, 1.981], [0.0, 2.8015, 1.981], [2.8015, 0.0, 5.943], [0.0, 2.8015, 5.943]]}, "structure_after_relaxing_A": {"symbols": ["O", "O", "O", "O", "O", "O", "O", "O", "O", "O", "O", "O", "Nb", "Nb", "Nb", "Nb", "K", "Ag", "K", "Ag"], "cell": [[5.603, 0.0, 0.0], [0.0, 5.603, 0.0], [0.0, 0.0, 7.964309]], "positions": [[1.358058, 1.443508, 7.86889], [4.159883, 1.35847, 0.001757], [1.443117, 4.24453, 7.962552], [4.244942, 4.159492, 0.095419], [0.054377, 0.077967, 1.991077], [2.720238, 2.749438, 1.991077], [1.358058, 1.443508, 4.077573], [4.159883, 1.35847, 3.980398], [1.443117, 4.24453, 3.983911], [4.244942, 4.159492, 3.886736], [5.548623, -0.077967, 5.973231], [2.882762, 2.853562, 5.973231], [-0.0, -0.0, -0.0], [2.8015, 2.8015, -0.0], [-0.0, -0.0, 3.982154], [2.8015, 2.8015, 3.982154], [2.805236, -0.004388, 1.991077], [0.003071, 2.797601, 1.991077], [2.797764, 0.004388, 5.973231], [-0.003071, 2.805399, 5.973231]]}}], "superlattice": {"thicknesses_A": {"K₀.₅Ag₀.₅NbO₃": 21.9, "KNbO₃": 26.1}, "atoms_held": [1, 3, 6, 8, 11, 14, 17, 20, 23, 26, 29, 31, 34, 36, 39, 42, 45, 48, 51, 53, 56, 59, 63, 66, 70, 73, 76, 79, 82, 85, 89, 92, 95, 98, 102, 105, 108, 111, 115, 118], "structure_before_relaxing_A": {"symbols": ["O", "O", "O", "O", "O", "O", "O", "O", "O", "O", "O", "O", "O", "O", "O", "O", "O", "O", "O", "O", "O", "O", "O", "O", "O", "O", "O", "O", "O", "O", "O", "O", "O", "Nb", "Nb", "Nb", "Nb", "Nb", "Nb", "Nb", "Nb", "Nb", "Nb", "Nb", "K", "K", "K", "Ag", "Ag", "Ag", "K", "K", "Ag", "Ag", "Ag", "O", "O", "O", "O", "O", "O", "O", "O", "O", "O", "O", "O", "O", "O", "O", "O", "O", "O", "O", "O", "O", "O", "O", "O", "O", "O", "O", "O", "O", "O", "O", "O", "O", "O", "O", "O", "O", "O", "O", "Nb", "Nb", "Nb", "Nb", "Nb", "Nb", "Nb", "Nb", "Nb", "Nb", "Nb", "Nb", "Nb", "K", "K", "K", "K", "K", "K", "K", "K", "K", "K", "K", "K", "K"], "cell": [[5.603, 0.0, 0.0], [0.0, 5.603, 0.0], [0.0, 0.0, 47.962173]], "positions": [[1.358058, 1.443508, 47.866754], [1.358058, 1.443508, 7.86889], [1.358058, 1.443508, 15.833199], [4.159883, 1.35847, 7.966066], [4.159883, 1.35847, 15.930375], [1.443117, 4.24453, 47.960416], [1.443117, 4.24453, 7.962552], [1.443117, 4.24453, 15.926861], [4.244942, 4.159492, 8.059728], [4.244942, 4.159492, 16.024037], [0.054377, 0.077967, 1.991077], [0.054377, 0.077967, 9.955386], [0.054377, 0.077967, 17.919695], [2.720238, 2.749438, 1.991077], [2.720238, 2.749438, 9.955386], [2.720238, 2.749438, 17.919695], [1.358058, 1.443508, 4.077573], [1.358058, 1.443508, 12.041882], [1.358058, 1.443508, 20.006191], [4.159883, 1.35847, 3.980398], [4.159883, 1.35847, 11.944707], [4.159883, 1.35847, 19.909016], [1.443117, 4.24453, 3.983911], [1.443117, 4.24453, 11.94822], [1.443117, 4.24453, 19.912529], [4.244942, 4.159492, 3.886736], [4.244942, 4.159492, 11.851045], [4.244942, 4.159492, 19.815354], [5.548623, 5.525033, 5.973231], [5.548623, 5.525033, 13.93754], [2.882762, 2.853562, 5.973231], [2.882762, 2.853562, 13.93754], [2.882762, 2.853562, 21.901849], [-0.0, -0.0, 0.0], [-0.0, -0.0, 7.964309], [-0.0, -0.0, 15.928618], [2.8015, 2.8015, 7.964309], [2.8015, 2.8015, 15.928618], [-0.0, -0.0, 3.982154], [-0.0, -0.0, 11.946463], [-0.0, -0.0, 19.910772], [2.8015, 2.8015, 3.982154], [2.8015, 2.8015, 11.946463], [2.8015, 2.8015, 19.910772], [2.805236, 5.598612, 1.991077], [2.805236, 5.598612, 9.955386], [2.805236, 5.598612, 17.919695], [0.003071, 2.797601, 1.991077], [0.003071, 2.797601, 9.955386], [0.003071, 2.797601, 17.919695], [2.797764, 0.004388, 5.973231], [2.797764, 0.004388, 13.93754], [5.599929, 2.805399, 5.973231], [5.599929, 2.805399, 13.93754], [5.599929, 2.805399, 21.901849], [1.400107, 1.401384, 23.905646], [1.400107, 1.401384, 31.924207], [1.400107, 1.401384, 39.942768], [4.201607, 1.400116, 23.907334], [4.201607, 1.400116, 31.925895], [4.201607, 1.400116, 39.944456], [4.201607, 1.400116, 0.000844], [1.401393, 4.202884, 23.905646], [1.401393, 4.202884, 31.924207], [1.401393, 4.202884, 39.942768], [4.202893, 4.201616, 23.907334], [4.202893, 4.201616, 31.925895], [4.202893, 4.201616, 39.944456], [4.202893, 4.201616, 0.000844], [0.001002, 0.000122, 25.91113], [0.001002, 0.000122, 33.929691], [0.001002, 0.000122, 41.948252], [2.800498, 2.801622, 25.91113], [2.800498, 2.801622, 33.929691], [2.800498, 2.801622, 41.948252], [1.400107, 1.401384, 27.916614], [1.400107, 1.401384, 35.935175], [1.400107, 1.401384, 43.953736], [4.201607, 1.400116, 27.914927], [4.201607, 1.400116, 35.933488], [4.201607, 1.400116, 43.952049], [1.401393, 4.202884, 27.916614], [1.401393, 4.202884, 35.935175], [1.401393, 4.202884, 43.953736], [4.202893, 4.201616, 27.914927], [4.202893, 4.201616, 35.933488], [4.202893, 4.201616, 43.952049], [5.601998, 5.602878, 21.90185], [5.601998, 5.602878, 29.920411], [5.601998, 5.602878, 37.938972], [5.601998, 5.602878, 45.957533], [2.802502, 2.801378, 29.920411], [2.802502, 2.801378, 37.938972], [2.802502, 2.801378, 45.957533], [-0.0, -0.0, 23.90649], [-0.0, -0.0, 31.925051], [-0.0, -0.0, 39.943612], [2.8015, 2.8015, 23.90649], [2.8015, 2.8015, 31.925051], [2.8015, 2.8015, 39.943612], [2.8015, 2.8015, 0.0], [-0.0, -0.0, 27.91577], [-0.0, -0.0, 35.934331], [-0.0, -0.0, 43.952892], [2.8015, 2.8015, 27.91577], [2.8015, 2.8015, 35.934331], [2.8015, 2.8015, 43.952892], [2.801461, 5.602987, 25.91113], [2.801461, 5.602987, 33.929691], [2.801461, 5.602987, 41.948252], [3.9e-05, 2.801487, 25.91113], [3.9e-05, 2.801487, 33.929691], [3.9e-05, 2.801487, 41.948252], [2.801539, 1.3e-05, 21.90185], [2.801539, 1.3e-05, 29.920411], [2.801539, 1.3e-05, 37.938972], [2.801539, 1.3e-05, 45.957533], [5.602961, 2.801513, 29.920411], [5.602961, 2.801513, 37.938972], [5.602961, 2.801513, 45.957533]]}, "structure_after_relaxing_A": {"symbols": ["O", "O", "O", "O", "O", "O", "O", "O", "O", "O", "O", "O", "O", "O", "O", "O", "O", "O", "O", "O", "O", "O", "O", "O", "O", "O", "O", "O", "O", "O", "O", "O", "O", "Nb", "Nb", "Nb", "Nb", "Nb", "Nb", "Nb", "Nb", "Nb", "Nb", "Nb", "K", "K", "K", "Ag", "Ag", "Ag", "K", "K", "Ag", "Ag", "Ag", "O", "O", "O", "O", "O", "O", "O", "O", "O", "O", "O", "O", "O", "O", "O", "O", "O", "O", "O", "O", "O", "O", "O", "O", "O", "O", "O", "O", "O", "O", "O", "O", "O", "O", "O", "O", "O", "O", "O", "Nb", "Nb", "Nb", "Nb", "Nb", "Nb", "Nb", "Nb", "Nb", "Nb", "Nb", "Nb", "Nb", "K", "K", "K", "K", "K", "K", "K", "K", "K", "K", "K", "K", "K"], "cell": [[5.603, 0.0, 0.0], [0.0, 5.603, 0.0], [0.0, 0.0, 47.962173]], "positions": [[1.404266, 1.399008, 47.933565], [1.358058, 1.443508, 7.86889], [1.362396, 1.439137, 15.849254], [4.159883, 1.35847, 7.966066], [4.164332, 1.362446, 15.931089], [1.405204, 4.205405, 47.957087], [1.443117, 4.24453, 7.962552], [1.439122, 4.240227, 15.928089], [4.244942, 4.159492, 8.059728], [4.23941, 4.165112, 16.011183], [0.026713, 0.03739, 1.990489], [0.054377, 0.077967, 9.955386], [0.037287, 0.054992, 17.92208], [2.763577, 2.776832, 1.990497], [2.720238, 2.749438, 9.955386], [2.744969, 2.765741, 17.922073], [1.37104, 1.431137, 4.045249], [1.358058, 1.443508, 12.041882], [1.374153, 1.427487, 19.966573], [4.172862, 1.368562, 3.980542], [4.159883, 1.35847, 11.944707], [4.174789, 1.375085, 19.91452], [1.433533, 4.232222, 3.98274], [1.443117, 4.24453, 11.94822], [1.427073, 4.230441, 19.916861], [4.233845, 4.171345, 3.918358], [4.244942, 4.159492, 11.851045], [4.228305, 4.176281, 19.864012], [5.557972, 5.535642, 5.973459], [5.548623, 5.525033, 13.93754], [2.87149, 2.84519, 5.973426], [2.882762, 2.853562, 13.93754], [2.83279, 2.821559, 21.908234], [0.004229, -0.002373, -0.000644], [0.0, 0.0, 7.964309], [-0.001556, -0.001821, 15.930109], [2.8015, 2.8015, 7.964309], [2.802983, 2.802762, 15.930041], [-0.000427, -0.002685, 3.982201], [0.0, 0.0, 11.946463], [0.000213, 0.000194, 19.915697], [2.804918, 2.802519, 3.982259], [2.8015, 2.8015, 11.946463], [2.798695, 2.799066, 19.915747], [2.804019, 5.600841, 1.986853], [2.805236, 5.598612, 9.955386], [2.802962, 5.601306, 17.924561], [0.005263, 2.797486, 1.998869], [0.003071, 2.797601, 9.955386], [0.002249, 2.796166, 17.920357], [2.798796, 0.003058, 5.971443], [2.797764, 0.004388, 13.93754], [5.601588, 2.803043, 5.975839], [5.599929, 2.805399, 13.93754], [5.600375, 2.80372, 21.897871], [1.396792, 1.405089, 23.882707], [1.400107, 1.401384, 31.924207], [1.400954, 1.400902, 39.942047], [4.201037, 1.401015, 23.904882], [4.201607, 1.400116, 31.925895], [4.202472, 1.400953, 39.943753], [4.202919, 1.400238, -0.00324], [1.401099, 4.204082, 23.903482], [1.401393, 4.202884, 31.924207], [1.400935, 4.202424, 39.942961], [4.198714, 4.206268, 23.923745], [4.202893, 4.201616, 31.925895], [4.202413, 4.202446, 39.944658], [4.208395, 4.198027, 0.022867], [0.006823, 0.005709, 25.907455], [0.001002, 0.000122, 33.929691], [0.002188, 0.001872, 41.94766], [2.795592, 2.795577, 25.907288], [2.800498, 2.801622, 33.929691], [2.799977, 2.800361, 41.947654], [1.400647, 1.401072, 27.917284], [1.400107, 1.401384, 35.935175], [1.401427, 1.400952, 43.95794], [4.202335, 1.401, 27.912615], [4.201607, 1.400116, 35.933488], [4.202876, 1.401176, 43.951941], [1.400774, 4.202379, 27.91338], [1.401393, 4.202884, 35.935175], [1.401226, 4.202532, 43.952566], [4.202186, 4.202483, 27.908589], [4.202893, 4.201616, 35.933488], [4.202967, 4.202431, 43.946721], [5.582239, 5.574578, 21.908202], [5.601504, 5.602175, 29.918788], [5.601998, 5.602878, 37.938972], [5.595204, 5.596655, 45.956369], [2.80311, 2.802449, 29.918779], [2.802502, 2.801378, 37.938972], [2.809656, 2.809772, 45.956323], [-0.00388, -0.001164, 23.901578], [0.0, 0.0, 31.925051], [0.000256, 0.000227, 39.943747], [2.801035, 2.803527, 23.901649], [2.8015, 2.8015, 31.925051], [2.801633, 2.801519, 39.943762], [2.801687, 2.795392, -0.000663], [0.000208, 0.000419, 27.913397], [0.0, 0.0, 35.934331], [0.000114, -0.000273, 43.952444], [2.801031, 2.801229, 27.913516], [2.8015, 2.8015, 35.934331], [2.802557, 2.802105, 43.952475], [2.800531, 5.60389, 25.909415], [2.801461, 5.602987, 33.929691], [2.801783, 5.603384, 41.947829], [-0.000256, 2.801751, 25.902927], [3.9e-05, 2.801487, 33.929691], [0.000512, 2.801699, 41.948131], [2.799558, 0.001353, 21.912305], [2.801557, -3e-05, 29.91921], [2.801539, 1.3e-05, 37.938972], [2.803093, -0.000882, 45.954805], [5.602881, 2.801674, 29.918895], [5.602961, 2.801513, 37.938972], [5.604154, 2.801043, 45.961378]]}}, "run_times": ["r²SCAN relaxation of a strained layer in the DFT code, 4 runs (20 atoms): 18 to 45 s each on 16 vCPUs (AMD EPYC, Intel Xeon).", "r²SCAN bands and permittivity of a strained layer in the DFT code, 2 runs (20 atoms): 55 to 101 s each on 16 vCPUs (AMD EPYC, Intel Xeon).", "r²SCAN, HSE06, dielectric-dependent hybrid and spin–orbit levels of a strained layer in the DFT code, 2 runs (20 atoms): 81 to 316 s each on 16 vCPUs (AMD EPYC).", "r²SCAN relaxation of the superlattice (120 atoms): 144 s on 16 vCPUs (Intel Xeon)."]}